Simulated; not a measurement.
{"formula": "CsSmCdSe3", "space_group": "Cmcm", "property": "relaxed structure and ground state", "method": {"name": "LAK", "program": "VASP 6.6.1", "in_general": "The crystal is relaxed with density functional theory in VASP, a plane-wave PAW code, using LAK, a meta-GGA functional, with spin. DFT starts from a learned potential's guess (PET-MAD or PET-OMat) where that lies near the starting structure, and from the starting structure too where the guess goes far. A few collinear magnetic orders are tried wherever a moment survives, and the relaxation keeps the starting symmetry unless such an order lowers it. All this is at 0 K, for perfectly ordered crystals, without zero-point energy, spin–orbit coupling, a Hubbard U or long-range dispersion forces. VASP gives the energies, forces and stresses, and our own optimiser moves the atoms and the cell, with the stress corrected for the finite cutoff.", "caveats": ["Holding 4f in the core can leave false steps in formation energy against La and Lu, which keep it in the valence. We haven't measured them in LAK. A frozen 4f shell overstates the lanthanides' contraction. In our r²SCAN tests against measured cells, insulators' volumes were typically 2% too large with Pr or Nd and 1 to 2% too small with Dy to Tm, against 0.5% too large with Y, La or Lu.", "Our PAW files hold the 4f electrons of Sm in the core, as those of a trivalent ion, so its 4f moments and levels are left out unless a method treats that shell by name."]}, "notes": ["Sm is calculated as trivalent, with its 4f electrons held in the core, so their moment and levels are left out.", "Holding 4f in the core can leave false steps in formation energy against La and Lu, which keep it in the valence. We haven't measured them in LAK. A frozen 4f shell overstates the lanthanides' contraction. In our r²SCAN tests against measured cells, insulators' volumes were typically 2% too large with Pr or Nd and 1 to 2% too small with Dy to Tm, against 0.5% too large with Y, La or Lu."], "values": {"volume_Å3_per_atom": 33.96, "density_g_per_cm3": 5.16, "formation_energy_eV_per_atom": -1.574, "band_gap_eV": 2.78, "least_direct_gap_eV": 2.78, "magnetic_order_without_4f_moments": "none"}, "structure": {"cell": {"a": 4.404, "b": 16.136, "c": 11.468}, "sites": [["Cs", "4c", 0, 0.2592, 0.25], ["Sm", "4a", 0, 0, 0], ["Cd", "4c", 0, 0.5426, 0.25], ["Se", "4c", 0, 0.9419, 0.25], ["Se", "8f", 0, 0.379, 0.5484]], "relaxed_in": "LAK", "starting_structure": "a measured one from the Crystallography Open Database", "before_relaxation": {"space_group": "Cmcm", "cell": {"a": 4.3, "b": 15.779, "c": 11.201}, "sites": [["Cs", "4c", 0, 0.2575, 0.25], ["Sm", "4a", 0, 0, 0], ["Cd", "4c", 0, 0.5407, 0.25], ["Se", "4c", 0, 0.9397, 0.25], ["Se", "8f", 0, 0.3783, 0.5488]]}}, "measured": ["Measured at 153 K: a = 4.300 Å, b = 15.779 Å and c = 11.201 Å (Mitchell et al., Inorganic Chemistry, 2003; COD 4313791). The relaxed volume is 7.2% larger. In the measured cell, the relaxed fractional coordinates put every atom within 0.04 Å of its measured place."], "notes_on_the_results": {"notes": ["Relaxed CsSmCdSe₃: space group Cmcm, 12 atoms in the primitive cell, 33.96 Å³ per atom, 5.16 g/cm³", "Neighbours: Cs has 8 Se (2 at 3.68, 4 at 3.89 and 2 at 3.93 Å). Sm has 6 Se (4 at 2.99 and 2 at 3.02 Å) [SmSe₆ octahedron, angles 85 to 95°]. Cd has 4 Se (2 at 2.64 and 2 at 2.74 Å) [CdSe₄ tetrahedron, angles 107 to 123°]. Se1 has 2 Cd at 2.74 Å (107° apart), 2 Sm at 3.02 Å and 2 Cs at 3.68 Å. Se2 has 1 Cd at 2.64 Å, 2 Sm at 2.99 Å and 3 Cs (2 at 3.89 and 1 at 3.93 Å). The shortest Sm–Cd distance is 3.68 Å.", "Formation energy: −1.574 eV per atom, from bcc Cs (space group Im-3m), rhombohedral Sm (space group R-3m, with weak antiferromagnetic 5d moments in LAK), hcp Cd (space group P6_3/mmc) and trigonal Se (space group P3_121).", "Magnetism: no moments survive from a start with parallel spins. Sm's 4f moment is left out, since its 4f electrons are held in the core.", "Band gap (LAK): 2.78 eV, direct, at Γ."]}, "run_times": {"this_calculation": ["VASP, LAK single point, 2 runs (12 atoms): 3.4 min (81 k-points) and 6.2 min (20 k-points, spin-polarised, light settings) on 4 vCPUs (AMD EPYC).", "The learned potential PET-OMat, finite-difference Hessian to precondition DFT's relaxation (12 atoms): 8 s on 4 vCPUs (Intel Xeon).", "VASP, LAK relaxation (12 atoms, 20 k-points, 4 steps): 7.5 min on 16 vCPUs (AMD EPYC).", "VASP, LAK single point with band energies (12 atoms, 24 k-points, bands at 57 k-points): 9.7 min on 4 vCPUs (AMD EPYC).", "Together these used 3.3 vCPU-hours."]}}